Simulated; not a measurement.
{"formula": "Cr5Si3", "space_group": "I4/mcm", "property": "relaxed structure and ground state", "method": {"name": "MS2", "program": "VASP 6.6.1", "in_general": "The crystal is relaxed with density functional theory in VASP, a plane-wave PAW code, using MS2, a meta-GGA functional, with spin. DFT starts from a learned potential's guess (PET-MAD or PET-OMat) where that lies near the starting structure, and from the starting structure too where the guess goes far. A few collinear magnetic orders are tried wherever a moment survives, and the relaxation keeps the starting symmetry unless such an order lowers it. All this is at 0 K, for perfectly ordered crystals, without zero-point energy, spin–orbit coupling, a Hubbard U or long-range dispersion forces. VASP gives the energies, forces and stresses, and our own optimiser moves the atoms and the cell, with the stress corrected for the finite cutoff. In our tests, runs on one structure settled in states up to 0.17 eV per atom apart, and volumes were up to 8% too small.", "caveats": ["In our tests on magnetic metals, MS2's runs in VASP on one structure settled in states up to 0.17 eV per atom apart."]}, "values": {"volume_Å3_per_atom": 11.99, "density_g_per_cm3": 5.96, "formation_energy_eV_per_atom": -0.125, "band_gap_eV": 0.0, "magnetic_order": "antiferromagnetic", "net_spin_moment_μB_per_formula_unit": 0.0, "largest_atomic_spin_moment_μB": 1.95}, "structure": {"cell": {"a": 9.105, "c": 4.627}, "sites": [["Cr", "4b", 0, 0.5, 0.25], ["Cr", "16k", 0.0783, 0.2261, 0], ["Si", "4a", 0, 0, 0.25], ["Si", "8h", 0.1657, 0.6657, 0]], "relaxed_in": "MS2", "starting_structure": "a measured one from the Crystallography Open Database", "before_relaxation": {"space_group": "I4/mcm", "cell": {"a": 9.17, "c": 4.636}, "sites": [["Cr", "4b", 0, 0.5, 0.25], ["Cr", "16k", 0.075, 0.224, 0], ["Si", "4a", 0, 0, 0.25], ["Si", "8h", 0.165, 0.665, 0]]}}, "measured": ["Measured at an unlisted temperature: a = 9.170 Å and c = 4.636 Å (Dauben et al., Journal of Physical Chemistry 60, 443, 1956; COD 1527284). The relaxed volume is 1.6% smaller. In the measured cell, the relaxed fractional coordinates put every atom within 0.04 Å of its measured place."], "notes_on_the_results": {"notes": ["Relaxed Cr₅Si₃: space group I4/mcm, 16 atoms in the primitive cell, 11.99 Å³ per atom, 5.96 g/cm³", "Neighbours: Cr1 has 10 Cr (2 at 2.31 and 8 at 2.84 Å) and 4 Si at 2.43 Å. Cr2 has 6 Si at 2.40 to 2.64 Å and 9 Cr at 2.52 to 3.08 Å. Si1 has 2 Si at 2.31 Å and 8 Cr at 2.47 Å. Si2 has 10 Cr (2 at 2.40, 4 at 2.43 and 4 at 2.64 Å).", "Formation energy: −0.125 eV per atom, from antiferromagnetic bcc Cr (space group Im-3m) and Si (space group Fd-3m).", "Magnetism: antiferromagnetic, with no net moment. Spins are opposed in all of the Cr2–Cr2 pairs at 2.52 Å and in all at 2.72 Å. The moments within atomic spheres, whose radii are about 0.4 of each atom's shortest bond and so grow with it, are Cr2 ±1.95 and ±0.66 μB.", "This is the lowest state found from 91 collinear starts (six more did not converge). On one structure close to the final one, rougher runs with fewer k-points give the states these energies in meV per magnetic atom, by the share of pairs that are opposed: this order (all of Cr2–Cr2 at 2.52 Å, all at 2.72 Å and all at 3.00 Å), −25; none of Cr2–Cr2 at 2.52 Å, all at 2.72 Å and half at 3.00 Å, −13.2; half of Cr2–Cr2 at 2.52 Å, all at 2.72 Å and half at 3.00 Å, −12.0; parallel (0.7 μB on Cr), 0; all of Cr1–Cr1 at 2.31 Å, none of Cr2–Cr2 at 2.52 Å, all at 2.72 Å and none at 3.00 Å, +1.8. With each relaxed and with the full k-points, this state lies 41 meV per magnetic atom below parallel spins. The list leaves out further states, from −11.8 up. The atoms that count as magnetic here are 4/5 of the Cr.", "This order strains the crystal by up to 0.3% and shifts atoms by up to 0.05 Å, which is averaged out in the structure above.", "Band gap (MS2): none, as the valence and conduction bands overlap, by at least 0.08 eV. The density of states at the Fermi level, averaged over about 0.1 eV, is 0.26 per eV per atom."]}, "run_times": {"this_calculation": ["VASP, MS2 single point, 11 runs (16 atoms, light settings): from 9.0 min (24 k-points, spin-polarised) to 2.5 h (160 k-points, spin-polarised) on 4 vCPUs (AMD EPYC), summing to 6.7 h.", "VASP, MS2 single point, 91 runs (spin-polarised): from 8.4 min to 5.2 h (both of those: 16 atoms, 160 k-points, light settings) on 16 vCPUs, summing to 126 h.", "The learned potential PET-OMat, finite-difference Hessian to precondition DFT's relaxation, 16 runs: from 8 s to 15 s (both of those: 16 atoms) on 4 vCPUs, summing to 2.8 min.", "VASP, MS2 relaxation, 8 runs (16 atoms, spin-polarised): from 36 min (160 k-points, 4 steps) to 98 min (160 k-points, 7 steps) on 16 vCPUs, summing to 9.4 h.", "VASP, MS2 relaxation, 8 runs (spin-polarised): from 26 min (16 atoms, 144 k-points, 3 steps) to 2.1 h (32 atoms, 80 k-points, 6 steps) on 32 vCPUs, summing to 6.3 h.", "VASP, MS2 single point, unfinished, 4 runs (spin-polarised, light settings): from 6.0 h to 6.0 h (both of those: 32 atoms, 96 k-points) on 16 vCPUs (AMD EPYC), summing to 24 h.", "VASP, MS2 single point, with its SCF unconverged, 5 runs (16 atoms, 160 k-points, spin-polarised, light settings): 2.5 to 4.6 h each on 16 vCPUs (AMD EPYC), summing to 19 h.", "VASP, check of an input that wasn't run, unfinished, 3 runs: 1 to 3 s each on 16 vCPUs (AMD EPYC), summing to 6 s.", "VASP, MS2 single point with band energies (16 atoms, 288 k-points, bands at 319 k-points, spin-polarised): 47 min on 32 vCPUs (AMD EPYC).", "Together these used 3122 vCPU-hours."]}}